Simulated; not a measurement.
{"formula": "Sr2Cu3ZnAs4", "space_group": "P-4m2", "property": "Bader charges", "method": {"name": "r²SCAN, with Bader's analysis of the density", "program": "our DFT code", "known_error": "In our tests on over 100 crystals, our DFT code's and VASP's mean charges of an element differed by 0.01 e in the median, and by about 0.3 e at most, in perchlorates, where our DFT code's match a calculation with all the electrons."}, "notes": ["Sites are numbered by element in the order of the structure's list, and are given only where an element's atoms differ by 0.05 e or more.", "A Bader charge is not an oxidation state: in a salt it's usually smaller, and in an alloy it also counts how the atoms share the space.", "Our own script averages the atoms' charges, and gives any maximum of the density on a bond between two like atoms of a non-metal or metalloid to those atoms.", "Electrons between the atoms, as in an electride, count as an atom's unless the density has a maximum there."], "values": {"mean_charges_e": {"Sr": 1.43, "Cu": 0.06, "Zn": 0.46, "As": -0.87}, "charges_of_unlike_sites_e": {"Cu1": 0.1, "Cu2": 0.04, "As1": -0.61, "As2": -0.61, "As3": -1.14}, "mean_basin_volumes_Å3": {"Sr": 18.2, "Cu": 14.6, "Zn": 14.7, "As": 24.0}}, "structure": {"cell": {"a": 4.326, "c": 10.204}, "sites": [["Sr", "2g", 0, 0.5, 0.2556], ["Cu", "1a", 0, 0, 0], ["Cu", "2g", 0, 0.5, 0.6214], ["Zn", "1b", 0.5, 0.5, 0], ["As", "1c", 0.5, 0.5, 0.5], ["As", "1d", 0, 0, 0.5], ["As", "2g", 0, 0.5, 0.8622]], "relaxed_in": "r²SCAN", "starting_structure": "a calculated one from the Alexandria database"}, "ground_state": {"method": "r²SCAN", "program": "our DFT code", "energy_above_hull_meV_per_atom": 25, "magnetic_order": "none"}, "run_times": {"this_property": ["Our DFT code, r²SCAN single point with Bader charges (10 atoms, 486 k-points): 58 s on 4 vCPUs (AMD EPYC)."]}}